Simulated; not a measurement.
{"formula": "Ba21Si2O5", "space_group": "Fd-3m", "property": "relaxed structure and formation energy", "method": {"name": "r²SCAN", "program": "dft", "known_error": "On alloys and other crystals with few anions or none in our tests, it missed measured formation enthalpies by 0.05 eV per atom and volumes by 1.5% on average. Its competing phases and elements may have used any of our builds. Put on one zero, their energies agreed within 0.13 meV per atom in nine of ten, but about one magnetic run in fifty ended in another state."}, "notes": ["A learned potential took the relaxation's first steps, and DFT finished it. No distortion of lower symmetry was looked for, except any that an order of spins or orbitals brings, so the crystal may be unstable against one.", "The hull is built from a list of measured and predicted phases of these elements, in the same method. Most of those were relaxed by a learned potential and then loosely by DFT, which in a few left the potential's cell as it was.", "The states at the Fermi level are averaged over about 0.1 eV.", "A label such as Ba1 counts that element's sites, in the structure's order.", "The formation energy is relative to bcc Ba, diamond Si and O₂ molecules.", "Our list of phases has no other structure of this formula, so none was compared."], "caution": "Some of these results are doubtful; see the notes after them.", "values": {"formation_energy_eV_per_atom": -1.058, "energy_above_hull_meV_per_atom": 40, "cohesive_energy_eV_per_atom": 3.43, "band_gap_eV": 0.0, "states_at_fermi_level_per_eV_per_atom": 0.43, "unenhanced_sommerfeld_coefficient_mJ_per_K2_per_mol_of_atoms": 1.0, "density_g_per_cm3": 4.22, "volume_Å3_per_atom": 42.44, "magnetic_order": "antiferromagnetic", "kind_of_order_is_decided_in_this_method": true, "net_moment_μB_per_formula_unit": 0.0, "dimensions_of_bonding": 3, "is_polar": false, "nearest_neighbours_Å": {"Ba–O": 2.66, "Ba–Si": 3.74, "Ba–Ba": 3.76}, "neighbours": {"Ba1": "16 Ba (4 at 4.59 and 12 at 4.90 Å)", "Ba2": "14 Ba (2 at 4.59 and 12 at 4.69 Å)", "Ba3": "3 O (1 at 2.66 and 2 at 2.83 Å), 2 Si at 3.74 Å and 4 Ba at 3.76 Å", "Ba4": "1 O at 2.69 Å, 1 Si at 3.89 Å and 11 Ba at 3.91 to 4.90 Å", "Si": "12 Ba (6 at 3.74 and 6 at 3.89 Å) [icosahedron]", "O1": "6 Ba at 2.66 Å [OBa₆ octahedron]", "O2": "6 Ba (3 at 2.69 and 3 at 2.83 Å) [OBa₆ octahedron, angles 83 to 93°]"}, "lowest_mixture_of_other_formulas": [{"formula": "Ba3SiO", "space_group": "Pnma", "share_of_atoms": 0.357, "formation_energy_eV_per_atom": -1.401, "structure_is_from": "the Materials Project"}, {"formula": "Ba2O", "space_group": "Ibam", "share_of_atoms": 0.321, "formation_energy_eV_per_atom": -1.86, "structure_is_from": "our own calculations"}, {"formula": "Ba", "share_of_atoms": 0.321}], "energy_above_that_mixture_meV_per_atom": 40}, "structure": {"origin_choice": 2, "cell": {"a": 21.184}, "sites": [["Ba", "8a", 0.125, 0.125, 0.125], ["Ba", "16c", 0, 0, 0], ["Ba", "48f", 0.4996, 0.125, 0.125], ["Ba", "96g", 0.0498, 0.0498, 0.3306], ["Si", "16d", 0.5, 0.5, 0.5], ["O", "8b", 0.375, 0.375, 0.375], ["O", "32e", 0.2836, 0.2836, 0.2836]], "relaxed_in": "r²SCAN", "before_relaxation": {"source": "a calculated one from the Open Quantum Materials Database", "space_group": "Fd-3m", "origin_choice": 2, "cell": {"a": 21.077}, "sites": [["Ba", "8a", 0.125, 0.125, 0.125], ["Ba", "16c", 0, 0, 0], ["Ba", "48f", 0.4981, 0.125, 0.125], ["Ba", "96g", 0.0513, 0.0513, 0.3295], ["Si", "16d", 0.5, 0.5, 0.5], ["O", "8b", 0.375, 0.375, 0.375], ["O", "32e", 0.2837, 0.2837, 0.2837]]}}, "notes_on_the_results": {"notes": ["Through its 3 O, Ba3 shares edges with 4 Ba, and corners with 7 Ba (Ba–O–Ba 92 to 180°). Through its 1 O, Ba4 shares corners with 5 Ba (Ba–O–Ba 92 to 173°). That count leaves out Si.", "The relaxed crystal is itself among the listed phases, one from the Materials Project, and the Materials Project or the COD lists a sample in its space group.", "Only some starts reach its moments, and DFT often gives such a metal moments that the real one lacks, so this one's may not be real.", "In its magnetic order, a distortion shifts atoms by up to 0.05 Å, which is averaged out in the structure that is given."]}, "run_times": {"relaxation_and_ground_state": ["The learned potential PET-MAD, first guess at the structure, which DFT may not use (56 atoms): 20 s on 4 vCPUs (AMD EPYC).", "r²SCAN single point, 2 runs (56 atoms): 25 s (16 k-points, light settings) and 71 s (2×2×2 k-mesh, spin-polarised) on 4 vCPUs.", "r²SCAN single point, 7 runs (spin-polarised, light settings): from 18 s (56 atoms, 16 k-points) to 4.2 min (112 atoms, 16 k-points) on 16 vCPUs (AMD EPYC), summing to 9.4 min.", "r²SCAN single point (112 atoms, 8 k-points, spin-polarised, light settings): 8 s on one H100 GPU.", "r²SCAN relaxation, 2 runs (56 atoms, spin-polarised): 6 s (16 k-points, 5 steps) and 6 s (4×4×4 k-mesh, 2 steps) on one H100 GPU.", "r²SCAN relaxation (56 atoms, 16 k-points, 5 steps): 52 s on 4 vCPUs (Intel Xeon 6975P-C).", "r²SCAN relaxation, 3 runs: from 24 s (56 atoms, 4×4×4 k-mesh, 2 steps) to 4.2 min (112 atoms, 8 k-points, spin-polarised, 4 steps) on 16 vCPUs (AMD EPYC), summing to 8.2 min.", "r²SCAN relaxation (112 atoms, 24 k-points, spin-polarised, 2 steps): 4.5 min on 32 vCPUs (AMD EPYC).", "r²SCAN single point with band energies (112 atoms, 24 k-points, bands at 47 k-points, spin-polarised): 18 min on 16 vCPUs (AMD EPYC).", "Together these used 12 vCPU-hours and 20 s of an H100."]}}